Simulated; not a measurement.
{"formula": "LaRh3Cu2", "space_group": "P6/mmm", "property": "electric field gradients and quadrupole couplings", "method": {"name": "r²SCAN", "program": "dft", "known_error": "In our tests on 74 crystals, none a known magnet or with a U, 83 quadrupole couplings lay typically 10% from the measured ones, but small ones can be far off, and in four salts with nearly degenerate d orbitals Fe's Mössbauer splittings were mostly 1.6 to 3 times too large."}, "notes": ["The gradients are for atoms at rest. Vzz is the tensor's principal value of largest size. A coupling is the size of eQVzz/h, for the isotope's tabulated quadrupole moment Q (Stone, IAEA, INDC(NDS)-0833, 2021).", "The gradients are those of the magnetic state, whose order, uneven filling of the orbitals or slight distortion can give a site a gradient or an asymmetry that the structure's symmetry forbids. Where it makes a site's atoms differ, the largest is given. An NQR line leaves out the hyperfine field of that order, which would split it."], "caution": "Some of these results are doubtful; see the notes after them.", "values": {"sites": {"La": {"Vzz_1e21_V_per_m2": 5.57, "asymmetry": 0.0, "isotope": "139La", "quadrupole_coupling_size_MHz": 27.7, "highest_NQR_line_MHz": 5.94}, "Rh": {"Vzz_1e21_V_per_m2": -6.25, "asymmetry": 0.03}, "Cu": {"Vzz_1e21_V_per_m2": -4.05, "asymmetry": 0.0, "Vzz_axis": "along c", "isotope": "63Cu", "quadrupole_coupling_size_MHz": 21.6, "highest_NQR_line_MHz": 10.8}}}, "structure": {"cell": {"a": 5.323, "c": 4.038}, "sites": [["La", "1a", 0, 0, 0], ["Rh", "3g", 0.5, 0, 0.5], ["Cu", "2c", "1/3", "2/3", 0]], "relaxed_in": "r²SCAN", "starting_structure": "a calculated one from the Alexandria database"}, "ground_state": {"method": "r²SCAN", "program": "dft", "energy_above_hull_meV_per_atom": 17, "magnetic_order": "antiferromagnetic", "kind_of_order_is_decided_in_this_method": false}, "notes_on_the_results": {"notes": ["By Löwdin's projections, Cu's d orbitals hold 9.65 electrons, and dxy + dx²−y² − (dxz + dyz)/2 − dz² is +0.08, with z along the axis of Vzz. These counts move charge from anions to cations, so they compare only between sites with like neighbours, and to about 0.03 electron. A positive imbalance makes Vzz more positive, but uneven p orbitals, which aren't counted, often outweigh it.", "At La and Rh, a coarser mesh of k-points may change the gradient by up to a quarter, or by 0.04 × 10²¹ V/m² where it is small.", "The remaining notes are on the crystal's structure and ground state.", "The magnetic order is undecided, since the lowest states are too close to rank with confidence. Only some starts reach its moments, and DFT often gives such a metal moments that the real one lacks, so this one's may not be real."]}, "run_times": {"this_property": ["r²SCAN single point with electric field gradients, 2 runs (12 atoms, spin-polarised): 25 s (600 k-points) and 33 s (1,152 k-points) on 16 vCPUs (AMD EPYC).", "r²SCAN single point (12 atoms, 600 k-points, spin-polarised): 25 s on 16 vCPUs (AMD EPYC).", "Together these used 22 vCPU-minutes."]}}